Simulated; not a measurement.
{"formula": "Zn4InSn", "space_group": "F-43m", "property": "optical response and colour of a metal", "method": {"name": "r²SCAN", "program": "dft", "known_error": "In our tests on 21 metals, its reflectance near 633 nm missed the measured one by 4 percentage points in the median, but by 19 to 28 in copper, TiN and AuAl₂, and in an earlier test by 38 in VN."}, "notes": ["The spectrum is that of independent particles, without local fields or spin–orbit coupling. The free electrons' damping isn't calculated, but taken as 0.1 eV. The transitions between bands are smeared by 0.1 eV, and their lifetimes, which would smooth peaks and dips, are left out.", "A reflectance is a flat surface's at normal incidence, and the colour is that of its mirror reflection in daylight. They and ε are means over polarisations. The film is free-standing and has that mean ε, and the sunlight is AM1.5G. The sphere is far smaller than the wavelength, and a value for a range is a mean over photon energy.", "The lowest plasmon is taken as the first energy at which ε₁ rises through zero with an ε₂ under 2, or under 5 if that zero is sharp. The strongest peak of energy loss can lie far higher. Over 8 eV ε₁ often grazes zero, so the plasmon can be many eV wide, and another zero could have counted. Its energy hasn't been tested against measurement.", "The remaining notes are on the crystal's structure and ground state.", "r²SCAN puts grey tin, the reference for Sn, about 0.1 eV per atom too far below white tin, the metal (against the real difference in Mehl et al., arXiv:2010.07168). So a metal's formation energy can be about 0.1 eV too high for each Sn atom, as our fit to measured intermetallics also finds, with a wide scatter. That changes its energy above the hull only where elemental Sn is a competing phase."], "values": {"unscreened_plasma_energy_of_free_electrons_eV": 10.58, "lowest_plasmon_eV": 12.23, "interband_onset_eV": null, "reflectance_percent": {"450 nm": 93, "550 nm": 93, "633 nm": 93, "650 nm": 93}, "permittivity_at_633_nm": {"ε1": -50, "ε2": 13}, "interband_ε2": {"0.5 eV": 174, "0.75 eV": 64, "1 eV": 96, "1.25 eV": 44, "1.5 eV": 29, "2 eV": 11, "3 eV": 3.6, "5 eV": 0.83}, "plasmonic_quality_−ε1/ε2_at_633_nm": 3.8, "colour_CIELAB": {"L*": 97, "a*": 0, "b*": 0, "C*": 0}, "sunlight_absorbed_by_an_opaque_piece_percent": 7, "daylight_through_a_10_nm_film_percent": 12, "absorption_of_a_small_sphere_in_water_um2_per_um3": {"400 to 700 nm": 2.3, "700 to 1350 nm": 0.59}, "mean_interband_ε2_from_800_to_2500_nm": 73}, "structure": {"cell": {"a": 7.616}, "sites": [["Zn", "16e", 0.6254, 0.6254, 0.6254], ["In", "4a", 0, 0, 0], ["Sn", "4c", 0.25, 0.25, 0.25]], "relaxed_in": "r²SCAN", "starting_structure": "a calculated one from the Alexandria database"}, "ground_state": {"method": "r²SCAN", "program": "dft", "energy_above_hull_meV_per_atom": 154, "magnetic_order": "none"}, "notes_on_the_results": {"notes": ["With the transitions between bands, the lowest plasmon lies at 12.23 eV, where the mean ε₁ rises through zero and ε₂, with the free electrons' part, is 0.44.", "The mean ε₂ of the transitions between bands is already over 1 at 0.3 eV, the lowest energy that is looked at, so no onset is given. But it falls under 1 higher up. Counting only energies below 5 eV, it stays there longest from 4.68 eV, and that stretch lasts up to 21 eV, as far as is looked. A clear window, in which it stays under 1 just above the plasmon, is looked for only where the plasmon lies under 5 eV.", "The absorption of a small sphere of it in water has no strong, clear peak between 0.5 and 5 eV, but rises to 42 μm² per μm³ by 5 eV. The sphere's plasmon needs ε₁ near −3.5 and a small ε₂."]}, "run_times": {"this_property": ["r²SCAN single point with independent-particle optics (6 atoms, 8×8×8 k-mesh, 74 bands, k·p interpolation between the k-points): 37 s on 4 vCPUs (AMD EPYC)."]}}